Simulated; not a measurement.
{"formula": "Cs6OCl4", "space_group": "R-3c", "property": "Seebeck coefficient against doping and temperature", "of": {"carriers": "holes"}, "method": {"name": "Boltzmann equation at a constant relaxation time, on HSE06's bands with spin–orbit coupling, as our own script fitted them to its levels and r²SCAN's", "program": "The DFT code and BoltzTraP2 26.3.1", "known_error": "In our only tests with gaps over 1 eV in r²SCAN, on three oxides and TiCoSb, whose gaps reach 2.2 eV, it fell short of all 14 measured coefficients, typically by a third. Our checks add no k-points between the lines that a note describes, so a value can occasionally be off by several times what they show, above all where many bands cross near an edge, as in a supercell."}, "notes": ["Each mass is that of one parabolic band with as many holes and the same conductivity or Seebeck coefficient.", "The values without an axis are for grains of all orientations side by side.", "While one sign of carrier conducts, the coefficient depends on how the relaxation time changes with energy, and not on its length. The second set of values has scattering in proportion to the density of states, which in doped crystals missed measurements by more, nearly always falling short, and sometimes had the wrong sign.", "Doping only moves the Fermi level in the static crystal's bands, which is crude at 10²¹ per cm³. Phonon drag and polarons are left out, and whether the crystal can be so doped or so heated isn't calculated.", "The remaining notes are on the crystal's structure and ground state.", "The gap in r²SCAN+rVV10 is typically 20 to 30% too narrow, by our tests."], "caution": "Some of these results are doubtful; see the notes after them.", "structure": {"cell": {"a": 13.091, "c": 16.623}, "sites": [["Cs", "36f", 0.0334, 0.1907, 0.4008], ["O", "6b", 0, 0, 0], ["Cl", "6a", 0, 0, 0.25], ["Cl", "18e", 0.3834, 0, 0.25]], "relaxed_in": "r²SCAN+rVV10", "starting_structure": "a measured one from the Crystallography Open Database"}, "values": {"net_doping_per_cm3": [1e+18, 1e+19, 1e+20, 1e+21], "seebeck_coefficient_microvolt_per_K": {"300 K": [805, 607, 408, 206], "600 K": [817, 619, 420, 216], "900 K": [821, 622, 423, 219]}, "seebeck_coefficient_with_scattering_by_density_of_states_microvolt_per_K": {"300 K": [764, 566, 368, 173], "600 K": [803, 604, 405, 203], "900 K": [812, 614, 415, 211]}, "seebeck_coefficient_by_axis_microvolt_per_K": {"a": {"300 K": [805, 607, 408, 206], "600 K": [818, 619, 420, 216], "900 K": [821, 622, 423, 220]}, "c": {"300 K": [804, 606, 407, 205], "600 K": [817, 618, 419, 216], "900 K": [820, 622, 423, 219]}}, "conductivity_over_relaxation_time_1e18_per_ohm_m_s": {"300 K": [0.00095, 0.0095, 0.094, 0.87], "600 K": [0.00049, 0.0049, 0.049, 0.45], "900 K": [0.00032, 0.0032, 0.032, 0.3]}, "conductivity_over_relaxation_time_by_axis_1e18_per_ohm_m_s": {"a": {"300 K": [0.00089, 0.0088, 0.088, 0.81], "600 K": [0.00046, 0.0046, 0.045, 0.42], "900 K": [0.0003, 0.003, 0.03, 0.28]}, "c": {"300 K": [0.0011, 0.011, 0.11, 0.98], "600 K": [0.00055, 0.0055, 0.055, 0.51], "900 K": [0.00036, 0.0036, 0.036, 0.34]}}, "fermi_level_below_the_valence_band_top_eV": {"300 K": [-0.2, -0.14, -0.08, -0.02], "600 K": [-0.44, -0.32, -0.2, -0.08], "900 K": [-0.69, -0.51, -0.33, -0.15]}, "conductivity_mass_in_electron_masses": {"300 K": [30, 30, 30, 33], "600 K": [58, 58, 58, 62], "900 K": [87, 87, 88, 94]}, "seebeck_mass_in_electron_masses": {"300 K": [11, 11, 11, 10], "600 K": [6.1, 6.1, 6.1, 5.5], "900 K": [4.2, 4.2, 4.2, 3.8]}, "highest_power_factor_over_relaxation_time_1e10_W_per_m_K2_s": {"300 K": 3.7, "600 K": 2.1, "900 K": 1.4}, "doping_at_that_power_factor_per_cm3": {"300 K": 1e+21, "600 K": 1e+21, "900 K": 1e+21}, "seebeck_coefficient_at_that_power_factor_microvolt_per_K": {"300 K": 206, "600 K": 216, "900 K": 219}, "gap_of_these_bands_eV": 3.36}, "ground_state": {"method": "r²SCAN+rVV10", "program": "dft", "energy_above_hull_meV_per_atom": 7, "magnetic_order": "none"}, "notes_on_the_results": {"notes": ["The holes are so heavy that they may hop rather than move in bands, which the calculation assumes.", "The bands are r²SCAN's, corrected by a fit to HSE06's own levels at 32 k-points. Near the edges the fit misses a point that is left out of it by about 1 meV, on average.", "The bands have a gap of 3.36 eV, against a gap of 2.62 eV in r²SCAN with spin–orbit coupling.", "Within 0.3 eV of their top, the valence bands have maxima at Γ (one valley, shared by 5 bands) and at the zone-boundary point k = (0.5, 0, 0.5) (one valley, 0.08 eV lower). Here k is in the reciprocal axes of the conventional cell. Valleys with a barrier of under 15 meV between them count as one. Where two bands cross, the interpolation can make the crossing look like a valley.", "The sums count the calculated bands' states within 1.2 eV of the band edges, with BoltzTraP2's limit on the Fermi function's argument (fd._FD_XMAX) set to 60. For the second set, our script finds the mean squared velocity at each energy in bins of 0.005 meV, on up to eight randomly shifted k-meshes.", "BoltzTraP2 interpolated the bands from 223 k-points that symmetry leaves distinct, and misses further points near the edges by about 1 meV. The crystal's lattice planes lie up to 9.4 Å apart, so each k-point near a band edge was put on a line of 12 across the zone, at right angles to those planes. As a check, the sums were repeated with lines of half as many, with other random shifts. That changes the given tables of Seebeck coefficients and conductivities by 1% or less, with a coefficient's size taken as at least 86 μV/K and at most 500.", "The highest power factor is sought among the dopings of 10¹⁷ to 10²¹ per cm³ that give the coefficient the carriers' own sign, and leave the Fermi level within 0.5 eV of the gap. At 300, 600 and 900 K it is still rising at one of those limits."]}, "run_times": {"this_property": ["r²SCAN single point, 2 runs (22 atoms): 13 s (3×3×3 k-mesh) and 28 s (54 k-points) on 4 vCPUs (AMD EPYC).", "r²SCAN single point with band energies, 2 runs (22 atoms, 3×3×3 k-mesh): 11 s (bands at 11 k-points) and 14 s (bands at 24 k-points) on 16 vCPUs (AMD EPYC).", "r²SCAN+SOC single point with band energies, 5 runs (22 atoms, 3×3×3 k-mesh): from 12 s (bands at 6 k-points) to 68 s (bands at 36 k-points) on 16 vCPUs, summing to 3.4 min.", "Gaussian-process model of a hybrid's correction to the bands, 3 runs: 1 to 2 s each on 4 vCPUs (AMD EPYC), summing to 4 s.", "HSE06+SOC single point with band energies, 2 runs (22 atoms, 4 k-points, light settings): 6.0 min (bands at 12 k-points) and 11 min (bands at 18 k-points) on 32 vCPUs (Intel Xeon).", "r²SCAN+SOC single point with band energies, 3 runs (22 atoms, 3×3×3 k-mesh): from 75 s (bands at 58 k-points) to 3.0 min (bands at 57 k-points) on 16 vCPUs (Intel Xeon), summing to 7.1 min.", "BoltzTraP2, band interpolation and Boltzmann transport, 2 runs (22 atoms, 10 bands): 10 s (150 irreducible k-points) and 12 s (223 irreducible k-points) on 4 vCPUs (AMD EPYC).", "BoltzTraP2, band interpolation and search for valleys (22 atoms, 10 bands, 56 irreducible k-points): 4 s on 4 vCPUs (AMD EPYC).", "Together these used 12 vCPU-hours."]}}